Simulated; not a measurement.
{"formula": "Tl4Ta2S11", "space_group": "P-1", "property": "the gap in a hybrid whose exact exchange follows the crystal's screening at every distance", "method": {"name": "a range-separated dielectric-dependent hybrid, starting from the crystal as relaxed in r²SCAN+rVV10", "program": "dft", "run_in": "DD-RSH-CAM with spin–orbit coupling", "in_general": "DD-RSH-CAM (Chen et al., 2018, Phys. Rev. Materials 2, 073803) has full exact exchange at short range, and at long range a share 1/ε∞, by r²SCAN. Elements beyond Ni bring spin–orbit coupling, except beside some lanthanides. Zero-point motion is omitted. On 37 semiconductors without O or Cu, at measured cells, its mean error was 0.16 eV, and plain HSE06's 0.22. Many oxides' gaps are 0.5 to 1 eV too wide. The DFT code gives the permittivity, the screening and the levels. Our own scripts fit the range, and find the band edges, taking levels between the k-mesh's points from a like hybrid of shorter range.", "caveats": ["Where a band edge is made of d levels whose shell isn't full, DD-RSH-CAM's gap can be far too wide: by 1 to 3 eV in the monoxides from MnO to NiO (Liu et al., 2020, J. Phys.: Condens. Matter 32, 015502). In our tests it is 0.7 eV too wide in TiO₂, whose shell is empty, and in LiCoO₂, whose cobalt has no moment, it is 6.5 eV where HSE06 gives 4.2."]}, "notes": ["Where a band edge is made of d levels whose shell isn't full, DD-RSH-CAM's gap can be far too wide: by 1 to 3 eV in the monoxides from MnO to NiO (Liu et al., 2020, J. Phys.: Condens. Matter 32, 015502). In our tests it is 0.7 eV too wide in TiO₂, whose shell is empty, and in LiCoO₂, whose cobalt has no moment, it is 6.5 eV where HSE06 gives 4.2."], "values": {"band_gap_by_DD-RSH-CAM_in_eV": 2.37, "excess_of_the_least_direct_gap_over_the_band_gap_by_DD-RSH-CAM_in_eV": 0.07, "electronic_permittivity_by_r²SCAN": 6.76, "inverse_range_of_the_screening_in_Å⁻¹": 1.22}, "structure": {"cell": {"a": 7.716, "b": 8.872, "c": 13.251, "alpha": 73.02, "beta": 88.76, "gamma": 85.9}, "sites": [["Tl", "2i", 0.0035, 0.278, 0.3834], ["Tl", "2i", 0.2494, 0.5902, 0.9169], ["Tl", "2i", 0.2819, 0.0278, 0.9316], ["Tl", "2i", 0.4347, 0.2391, 0.522], ["Ta", "2i", 0.1644, 0.8887, 0.3105], ["Ta", "2i", 0.3824, 0.631, 0.198], ["S", "2i", 0.0295, 0.3208, 0.616], ["S", "2i", 0.0966, 0.9337, 0.7484], ["S", "2i", 0.1028, 0.5589, 0.1532], ["S", "2i", 0.1081, 0.8003, 0.1318], ["S", "2i", 0.1322, 0.1381, 0.1693], ["S", "2i", 0.2296, 0.9593, 0.4571], ["S", "2i", 0.2307, 0.5989, 0.3903], ["S", "2i", 0.3826, 0.5156, 0.685], ["S", "2i", 0.4583, 0.3467, 0.257], ["S", "2i", 0.4666, 0.8675, 0.2465], ["S", "2i", 0.4813, 0.2994, 0.9636]], "relaxed_in": "r²SCAN+rVV10", "starting_structure": "a measured one from the Crystallography Open Database"}, "notes_on_the_results": {"notes": ["The DFT code calculated the crystal as relaxed in r²SCAN+rVV10, with no atom moved, and made its orbitals self-consistent in the dielectric-dependent hybrid DD-RSH-CAM. Here its share of exact exchange falls from 100% at short range to 14.8% at long range, and the rest is PBE's. The share is half way down when two electrons are 0.39 Å apart.", "The share at long range is the inverse of the electronic permittivity, which by perturbation theory in r²SCAN is 6.76, the mean of the principal values 6.43, 6.83 and 7.02.", "The inverse range, μ = 1.22 Å⁻¹, is fitted to the screening, as calculated at 1970 wavevectors in the random-phase approximation on r²SCAN's bands.", "Band gap in DD-RSH-CAM, with spin–orbit coupling: 2.37 eV, indirect, from Γ to a point near k = (−0.25, 0.46, 0.46). The least direct gap is 2.44 eV, at a point near k = (−0.15, 0.17, 0.04). Without the coupling the band gap is 2.42 eV. Here k is in the reciprocal axes of the conventional cell."]}, "run_times": {"this_calculation": ["r²SCAN DFPT permittivity and Born charges with their ground state (34 atoms, 18 k-points, further k-points of its own for the field's response): 1.9 min on 16 vCPUs (AMD EPYC).", "RPA@r²SCAN dielectric matrix at one q-point with its ground state (34 atoms, 1 k-point, 3,610 empty bands, 100 eV screening cutoff): 5.2 min on 16 vCPUs (Intel Xeon).", "DD-RSH-CAM single point (34 atoms, 8 k-points): 2.5 min on 32 vCPUs (AMD EPYC).", "DD-RSH-CAM's screened stand-in single point with band energies (34 atoms, 8 k-points, bands at 8 k-points): 5.5 min on 32 vCPUs (AMD EPYC).", "r²SCAN+SOC single point with band energies (34 atoms, 12 k-points, with a search for the band edges over many further k-points): 39 s on 16 vCPUs (Intel Xeon).", "DD-RSH-CAM+SOC single point (34 atoms, 8 k-points): 44 min on 32 vCPUs (AMD EPYC).", "DD-RSH-CAM's screened stand-in+SOC single point with band energies (34 atoms, 8 k-points, bands at 4 k-points): 2.2 h on 32 vCPUs (AMD EPYC).", "Together these used 101 vCPU-hours."]}}